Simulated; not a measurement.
{"formula": "PbSO3", "space_group": "P2_1/m", "property": "Bader charges", "method": {"name": "r²SCAN, with Bader's analysis of the density", "program": "our DFT code", "known_error": "In our tests on over 100 crystals, our DFT code's and VASP's mean charges of an element differed by 0.01 e in the median, and by about 0.3 e at most, in perchlorates, where our DFT code's match a calculation with all the electrons."}, "notes": ["A Bader charge is not an oxidation state: in a salt it's usually smaller, and in an alloy it also counts how the atoms share the space.", "Our own script averages the atoms' charges, and gives any maximum of the density on a bond between two like atoms of a non-metal or metalloid to those atoms.", "The values leave out spin–orbit coupling.", "The remaining notes are on the crystal's structure and ground state.", "The gap in r²SCAN is typically 20 to 30% too narrow, by our tests.", "With spin–orbit coupling a gap in r²SCAN is usually too narrow, so it needn't be nearer the real one than the gap without."], "structure": {"cell": {"a": 4.514, "b": 5.345, "c": 6.351, "beta": 105.86}, "sites": [["Pb", "2e", 0.1439, 0.25, 0.2777], ["S", "2e", 0.412, 0.25, 0.8262], ["O", "2e", 0.7625, 0.25, 0.8665], ["O", "4f", 0.301, 0.0243, 0.6743]], "relaxed_in": "r²SCAN", "starting_structure": "a measured one from the Crystallography Open Database"}, "values": {"mean_charges_e": {"Pb": 1.52, "S": 2.59, "O": -1.37}, "mean_basin_volumes_Å3": {"Pb": 20.8, "S": 10.2, "O": 14.2}}, "ground_state": {"method": "r²SCAN", "program": "our DFT code", "energy_above_hull_meV_per_atom": 100, "magnetic_order": "none"}, "run_times": {"this_property": ["Our DFT code, r²SCAN single point with Bader charges (10 atoms, 240 k-points): 18 s on 4 vCPUs (AMD EPYC)."]}}